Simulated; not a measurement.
{"formula": "MgCuGa", "space_group": "Pnma", "property": "plasma frequency and Fermi velocity", "method": {"name": "r²SCAN", "program": "The DFT code and BoltzTraP2 26.3.1", "known_error": "In our tests on 28 metals, its plasma frequencies missed the measured ones by 13% in the median and were mostly too high, most of all in the magnets Fe and FeSn, at 1.7 and 2.6 times the measured."}, "notes": ["BoltzTraP2 interpolated the bands from 3366 irreducible k-points. The sums over the Fermi surface are at 300 K, without spin–orbit coupling. The plasma frequency is Drude's, unscreened. All electrons are taken to have one mean free path λ, which isn't calculated. Correlations that make electrons heavier are left out."], "values": {"plasma_frequency_eV": 5.82, "rms_fermi_velocity_1e5_m_per_s": 8.52, "resistivity_times_mean_free_path_1e-16_ohm_m2": 13.0, "lowest_plasma_frequency_eV": 5.18, "highest_plasma_frequency_eV": 6.37, "resistivity_times_mean_free_path_along_best_axis_1e-16_ohm_m2": 10.8, "resistivity_times_mean_free_path_along_worst_axis_1e-16_ohm_m2": 16.8}, "structure": {"cell": {"a": 6.291, "b": 3.969, "c": 7.601}, "sites": [["Mg", "4c", 0.0262, 0.25, 0.1743], ["Cu", "4c", 0.2759, 0.25, 0.8563], ["Ga", "4c", 0.1561, 0.25, 0.5485]], "relaxed_in": "r²SCAN", "starting_structure": "a calculated one from the Alexandria database"}, "ground_state": {"method": "r²SCAN", "program": "dft", "energy_above_hull_meV_per_atom": 38, "magnetic_order": "none"}, "notes_on_the_results": {"notes": ["The plasma frequency is 6.37 eV along b, 5.85 along c and 5.18 along a, with a root mean square of 5.82. On their own k-mesh, these sums have 0.28 states per eV and atom at the Fermi level.", "The resistivity times λ is 10.8 × 10⁻¹⁶ Ω m² along b, 12.7 along c and 16.8 along a, with a harmonic mean of 13.0.", "The remaining notes are on the crystal's structure and ground state.", "The crystal lies 38 meV per atom above another structure of this formula, one from our own calculations in space group Cmcm."]}, "run_times": {"this_property": ["r²SCAN single point with band energies, 12 runs (12 atoms, 240 k-points): from 9 s (bands at 84 k-points) to 45 s (bands at 624 k-points) on 16 vCPUs, summing to 5.0 min.", "BoltzTraP2, band interpolation and Boltzmann transport, 4 runs (12 atoms, 9 bands): from 18 s (84 irreducible k-points) to 23 s (1,248 irreducible k-points) on 4 vCPUs (AMD EPYC), summing to 78 s.", "BoltzTraP2, band interpolation and Boltzmann transport (12 atoms, 9 bands, 3,366 irreducible k-points): 51 s on 32 vCPUs (Intel Xeon).", "Together these used 1.9 vCPU-hours."]}}